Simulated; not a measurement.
{"formula": "PdPt3In4", "space_group": "R3", "property": "optical response and colour of a metal", "method": {"name": "r²SCAN", "program": "dft", "known_error": "In our tests on 21 metals, its reflectance near 633 nm missed the measured one by 4 percentage points in the median, but by 19 to 28 in copper, TiN and AuAl₂, and in an earlier test by 38 in VN."}, "notes": ["The spectrum is that of independent particles, without local fields or spin–orbit coupling. The free electrons' damping isn't calculated, but taken as 0.1 eV. The transitions between bands are smeared by 0.1 eV, and their lifetimes, which would smooth peaks and dips, are left out.", "A reflectance is a flat surface's at normal incidence, and the colour is that of its mirror reflection in daylight. They and ε are means over polarisations. The film is free-standing and has that mean ε, and the sunlight is AM1.5G. The sphere is far smaller than the wavelength, and a value for a range is a mean over photon energy.", "The lowest plasmon is taken as the first energy at which ε₁ rises through zero with an ε₂ under 2, or under 5 if that zero is sharp. The strongest peak of energy loss can lie far higher. Over 8 eV ε₁ often grazes zero, so the plasmon can be many eV wide, and another zero could have counted. Its energy hasn't been tested against measurement."], "structure": {"cell": {"a": 7.4, "c": 9.077}, "sites": [["Pd", "3a", 0, 0, 0], ["Pt", "9b", 0.0327, 0.7622, 0.4676], ["In", "3a", 0, 0, 0.6917], ["In", "9b", 0.1036, 0.3944, 0.9048]], "relaxed_in": "r²SCAN", "starting_structure": "a calculated one from the Open Quantum Materials Database"}, "values": {"unscreened_plasma_energy_of_free_electrons_eV": 4.21, "least_unscreened_plasma_energy_over_polarisations_eV": 4.05, "polarisation_of_plasmon_and_onset": "none, as they are those of the mean ε", "lowest_plasmon_eV": 11.64, "interband_onset_eV": null, "reflectance_percent": {"450 nm": 54, "550 nm": 59, "633 nm": 62, "650 nm": 62}, "permittivity_at_633_nm": {"ε1": -6.0, "ε2": 25}, "interband_ε2": {"0.5 eV": 29, "0.75 eV": 36, "1 eV": 48, "1.25 eV": 39, "1.5 eV": 31, "2 eV": 23, "3 eV": 13, "5 eV": 7.5}, "plasmonic_quality_−ε1/ε2_at_633_nm": 0.24, "colour_CIELAB": {"L*": 81, "a*": 0, "b*": 4, "C*": 4}, "sunlight_absorbed_by_an_opaque_piece_percent": 39, "daylight_through_a_10_nm_film_percent": 21, "width_of_hyperbolic_range_eV": 0.0, "absorption_of_a_small_sphere_in_water_um2_per_um3": {"400 to 700 nm": 16, "700 to 1350 nm": 4.1}, "mean_interband_ε2_from_800_to_2500_nm": 38}, "ground_state": {"method": "r²SCAN", "program": "dft", "energy_above_hull_meV_per_atom": 67, "magnetic_order": "none"}, "notes_on_the_results": {"notes": ["The free electrons' plasma energy is 4.21 eV (4.3 across c and 4.0 along c). The mean ε₁ first rises through zero at 0.63 eV, but with an ε₂ of 34 that is too damped to count as a plasmon. The lowest zero that is sharp, or has little loss, is the plasmon at 11.64 eV.", "Up to 8 eV, the mean ε₂ of the transitions between bands has a local peak of 51 at 1.0 eV. It is already over 1 at 0.3 eV, the lowest energy that is looked at, so no onset is given. A clear window, in which it stays under 1 just above the plasmon, is looked for only where the plasmon lies under 5 eV.", "At 633 nm, depending on the polarisation, it reflects 61% across c and 63% along c, a contrast of 2 points.", "The absorption of a small sphere of it in water has no strong, clear peak between 0.5 and 5 eV, but rises to 58 μm² per μm³ by 5 eV. The sphere's plasmon needs ε₁ near −3.5 and a small ε₂.", "From 5.24 eV to 5.53 eV, ε₁ is negative for one polarisation and positive for another, and that is the widest of several such stretches. But to count as hyperbolic it has to be larger in size than ε₂ in both, and no such range is 0.05 eV wide. Within that stretch it comes nearest at 5.42 eV, where ε is −0.31 + 7.7i across c and 0.33 + 7.6i along c."]}, "run_times": {"this_property": ["r²SCAN single point with independent-particle optics (8 atoms, 432 k-points, 127 bands, k·p interpolation between the k-points): 1.9 min on 4 vCPUs (AMD EPYC)."]}}